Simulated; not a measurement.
{"formula": "Ta2RuB2", "space_group": "P4/mnc", "property": "optical response and colour of a metal", "method": {"name": "r²SCAN", "program": "dft", "known_error": "In our tests on 21 metals, its reflectance near 633 nm missed the measured one by 4 percentage points in the median, but by 19 to 28 in copper, TiN and AuAl₂, and in an earlier test by 38 in VN."}, "notes": ["The spectrum is that of independent particles, without local fields or spin–orbit coupling. The free electrons' damping isn't calculated, but taken as 0.1 eV. The transitions between bands are smeared by 0.1 eV, and their lifetimes, which would smooth peaks and dips, are left out.", "A reflectance is a flat surface's at normal incidence, and the colour is that of its mirror reflection in daylight. They and ε are means over polarisations. The film is free-standing and has that mean ε, and the sunlight is AM1.5G. The sphere is far smaller than the wavelength, and a value for a range is a mean over photon energy.", "The lowest plasmon is taken as the first energy at which ε₁ rises through zero with an ε₂ under 2, or under 5 if that zero is sharp."], "values": {"unscreened_plasma_energy_of_free_electrons_eV": 3.2, "least_unscreened_plasma_energy_over_polarisations_eV": 3.08, "polarisation_of_plasmon_and_onset": "along c", "lowest_plasmon_eV": null, "interband_onset_eV": null, "reflectance_percent": {"450 nm": 50, "550 nm": 51, "633 nm": 52, "650 nm": 53}, "permittivity_at_633_nm": {"ε1": 6.2, "ε2": 22}, "interband_ε2": {"0.5 eV": 64, "0.75 eV": 49, "1 eV": 41, "1.25 eV": 31, "1.5 eV": 23, "2 eV": 21, "3 eV": 19, "5 eV": 14}, "colour_CIELAB": {"L*": 77, "a*": 0, "b*": 2, "C*": 2}, "sunlight_absorbed_by_an_opaque_piece_percent": 44, "daylight_through_a_10_nm_film_percent": 22, "width_of_hyperbolic_range_eV": 0.0, "absorption_of_a_small_sphere_in_water_um2_per_um3": {"400 to 700 nm": 11, "700 to 1350 nm": 4.6}, "mean_interband_ε2_from_800_to_2500_nm": 39}, "structure": {"cell": {"a": 5.879, "c": 6.804}, "sites": [["Ta", "8h", 0.1665, 0.3139, 0], ["Ru", "4e", 0, 0, 0.2777], ["B", "8g", 0.1132, 0.6132, 0.25]], "relaxed_in": "r²SCAN", "starting_structure": "a calculated one from the Open Quantum Materials Database"}, "ground_state": {"method": "r²SCAN", "program": "dft", "energy_above_hull_meV_per_atom": 31, "magnetic_order": "none"}, "notes_on_the_results": {"notes": ["The free electrons' plasma energy is 3.20 eV (3.1 across c and 3.4 along c). The plasmon is given for light polarised along c, where the crystal conducts best. That polarisation's ε₁ first rises through zero at 2.44 eV, but with an ε₂ of 12 that is too damped to count as a plasmon. That polarisation has no plasmon up to 24 eV.", "For light polarised along c, the ε₂ of the transitions between bands is already over 1 at 0.3 eV, the lowest energy that is looked at, so no onset is given.", "At 633 nm, by axis, ε is 10 + 22i across c and −1.8 + 21i along c. Depending on the polarisation, it reflects 50% across c and 56% along c, a contrast of 6 points.", "The absorption of a small sphere of it in water has no strong, clear peak between 0.5 and 5 eV, but rises to 36 μm² per μm³ by 5 eV. The sphere's plasmon needs ε₁ near −3.5 and a small ε₂.", "From 0.70 eV to 2.43 eV, ε₁ is negative for one polarisation and positive for another, and that is the widest of several such stretches. But to count as hyperbolic it has to be larger in size than ε₂ in both, and no such range is 0.05 eV wide. Within that stretch it comes nearest at 2.28 eV, where ε is 13 + 22i across c and −3.2 + 16i along c."]}, "run_times": {"this_property": ["r²SCAN single point with independent-particle optics (20 atoms, 256 k-points, 234 bands, k·p interpolation between the k-points): 6.0 min on 4 vCPUs (Intel Xeon)."]}}